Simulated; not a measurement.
{"formula": "W3Fe3C", "space_group": "Fd-3m", "property": "magnetic ground state among collinear orders", "method": {"name": "r²SCAN", "program": "dft", "known_error": "On metals of V to Ni other than oxides and halides in our tests, it told rightly whether a magnet has a net moment or is an antiferromagnet in 82 of 96, made strong magnets' net moments 14% too large on average, and gave moments to 13 of 22 that have no magnetic order. Its competing phases and elements may have used one too. Put on one zero, their energies agreed within 0.13 meV per atom in nine of ten, but about one magnetic run in fifty ended in another state."}, "notes": ["The moments are spins alone, and a site's is that within a sphere whose radius is about 0.4 of its atom's shortest bond.", "A label such as Fe1 counts that element's sites, in the structure's order.", "The values with spin–orbit coupling rest on a further run, with no atom moved and the spins started along c. All the others leave it out.", "The polarisation is averaged over about 0.1 eV.", "Moments that are too large can reverse the polarisation's sign, as they do in iron.", "r²SCAN puts the magnetic metals Cr, Fe and Co too low in energy beside many of their compounds, so one that has been made can seem unstable, most of all where that element is among its competing phases.", "In our tests r²SCAN made most magnetic metals' net moments too large, a few by over half. A weak moment can be several times too large, and even a large one may not be real."], "caution": "Some of these results are doubtful; see the notes after them.", "structure": {"origin_choice": 2, "cell": {"a": 11.174}, "sites": [["W", "48f", 0.4313, 0.125, 0.125], ["Fe", "16c", 0, 0, 0], ["Fe", "32e", 0.2069, 0.2069, 0.2069], ["C", "16d", 0.5, 0.5, 0.5]], "relaxed_in": "r²SCAN", "starting_structure": "a calculated one from the Materials Project"}, "values": {"magnetic_order": "ferromagnetic", "kind_of_order_is_decided_in_this_method": true, "net_moment_μB_per_formula_unit": 7.65, "magnetisation_T": 1.02, "site_moments_μB": {"Fe1": 2.51, "Fe2": 2.71}, "spin_polarisation_at_fermi_level_percent": 6, "with_spin_orbit": {"sizes_of_spin_moments_μB": {"Fe": {"from": 2.53, "to": 2.7}}, "net_spin_moment_μB_per_formula_unit": 7.64}, "without_it_on_the_same_k_points": {"sizes_of_spin_moments_μB": {"Fe": {"from": 2.52, "to": 2.71}}, "net_spin_moment_μB_per_formula_unit": 7.68}, "list_of_orders": [{"order": "parallel spins", "energy_meV_per_magnetic_atom": 0}, {"order": "spins opposed in half of the Fe1–Fe2 pairs at 2.41 Å, 2/3 of the Fe1–Fe1 pairs at 3.95 Å and none of the Fe2–Fe2 pairs at 4.07 Å", "energy_meV_per_magnetic_atom": 104}, {"order": "spins opposed in half of the Fe1–Fe2 pairs at 2.41 Å, 2/3 of the Fe1–Fe1 pairs at 3.95 Å and all of the Fe2–Fe2 pairs at 4.07 Å", "energy_meV_per_magnetic_atom": 116}, {"order": "spins opposed in all of the Fe1–Fe2 pairs at 2.41 Å, none of the Fe1–Fe1 pairs at 3.95 Å and none of the Fe2–Fe2 pairs at 4.07 Å", "energy_meV_per_magnetic_atom": 171}]}, "ground_state": {"method": "r²SCAN", "program": "dft", "energy_above_hull_meV_per_atom": 91}, "notes_on_the_results": {"notes": ["By their coarse meshes of k-points, the list's energies can be several meV off.", "This is the lowest state found from 11 collinear starts. The list's distances and energies, per Fe, are from rougher runs with fewer k-points, on the structure relaxed from parallel spins. With the two compared states relaxed and with the full k-points, the best other state lies 84 meV per Fe higher. The list leaves out further states, from +117 up."]}}